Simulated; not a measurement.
{"formula": "RhS2Br12", "space_group": "R-3m", "property": "orbital make-up of the electronic states", "method": {"name": "r²SCAN+rVV10, with Löwdin's projections of the states", "program": "our DFT code", "known_error": "In our tests on 61 crystals, our DFT code and VASP agreed within 0.05 eV on a centre and 1 point on a share nine times in ten, but another choice of orbitals often changes a share by 10 to 60% of itself, and typically moves a centre by 0.1 eV, or by 0.3 for an early metal's d and 0.7 for a metal's p."}, "notes": ["Our DFT code projects the states on free atoms' orbitals, made orthogonal by Löwdin's method, and our own script averages over energy, so counts and shares are approximate.", "A shell's centre is the mean energy of the middle 80% of its filled states, over all its element's atoms, and its marks are the means around their 10% and 90% points. Its count includes its share of the bonds, so a formally empty shell has one too.", "Energies are from the Fermi level, and states are counted down to −12 eV, or −17 for S 3p and Br 4p. A shell may have gaps between its marks, so its centre is a mean and needn't be a level. Weight in a distant band can pull a mark far out, and the centre too.", "Densities of states are of both spins, and are converged to about 5%, except beside narrow peaks and in dips. Those at the Fermi level are averaged over about 0.1 eV, so beside a steep edge they take in its tail.", "The rest of the states lies in shells that aren't named, such as most elements' outer s, or in no orbital, as between the atoms. Most metals' empty p shells aren't projected on, so their neighbours' counts and shares take in part of that weight.", "These states are calculated without spin–orbit coupling, which would split Br 4p."], "caution": "The crystal's structure or ground state is in some doubt; see the notes after the results.", "structure": {"cell": {"a": 11.194, "c": 14.29}, "sites": [["Rh", "3a", 0, 0, 0], ["S", "6c", 0, 0, 0.2723], ["Br", "18h", 0.1018, 0.8982, 0.104], ["Br", "18h", 0.1052, 0.8948, 0.6591]], "relaxed_in": "r²SCAN+rVV10", "starting_structure": "a calculated one, made by putting other elements into a structure from the Materials Project or the Crystallography Open Database and relaxing it with the learned potential PET-OMat"}, "values": {"filled_shells": {"Rh 4d": {"electrons_per_atom": 7.7, "centre_eV": -2.36, "lower_mark_eV": -3.9, "upper_mark_eV": -0.1}, "S 3p": {"electrons_per_atom": 3.7, "centre_eV": null, "lower_mark_eV": null, "upper_mark_eV": -0.8}, "Br 4p": {"electrons_per_atom": 5.1, "centre_eV": -2.01, "lower_mark_eV": -5.0, "upper_mark_eV": -0.4}}, "states_at_the_fermi_level_per_eV_per_atom": 0.58, "mean_states_per_eV_per_atom_in_ranges_from_the_fermi_level": {"−1.5 to 0 eV": 1.24, "−0.3 to 0 eV": 1.37, "0 to 0.3 eV": 0.22, "0 to 1.5 eV": 0.044}, "shares_at_the_fermi_level_percent": {"Br 4p": 58, "Rh 4d": 34, "S 3p": 6, "the rest": 2}, "states_at_the_fermi_level_per_eV_per_atom_of_its_element": {"Rh 4d": 2.94, "S 3p": 0.25, "Br 4p": 0.42}}, "ground_state": {"method": "r²SCAN+rVV10", "program": "our DFT code", "energy_above_hull_meV_per_atom": 67, "magnetic_order": "none"}, "notes_on_the_results": {"notes": ["Part of S 3p lies far down, among the s bands, which pull its lower mark down to −10.4 eV, and can pull its centre too, which comes out at −4.77 eV, so neither is given as a value.", "Within 1.5 eV of the Fermi level the density of states, per eV and atom and averaged over about 0.1 eV, is highest (1.74) at the lower end of that range. Within 1.5 eV of the Fermi level it is lowest (0.000) at +1.05 eV.", "The remaining notes are on the crystal's structure and ground state.", "The ground state's Fermi level lies about 0.3 eV below a gap of about 1.5 eV, with 1 hole between them for every 15 atoms.", "In our runs, under 1% of the halogen-rich crystals that began from a measured structure were metals without moments. So the real crystal may distort, split its valences or take moments, and have a gap, though HSE06 seldom opened one in such a metal's own structure."]}, "run_times": {"this_property": ["Our DFT code, r²SCAN+rVV10 single point with density of states (15 atoms, 5×5×5 k-mesh, 8×8×8 k-mesh for the density of states): 32 s on 16 vCPUs (Intel Xeon)."]}}